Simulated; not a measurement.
{"material": "amorphous SiO₂/largely crystalline HfO₂ with an oxide layer of 75% Zr and 25% P", "family": "dipole layers between amorphous silica and largely crystalline hafnia", "design": {"dopant": "P", "codopant": "Zr", "share": 75}, "added_cations_1e14_per_cm2": {"P": 1.81, "Zr": 5.44}, "method": "Learned potentials made this structure. NEP89 quenched the two films, and PET-MAD relaxed them, and then, with every mass set to 25 u, melted the middle of the stack at 5000 K, held it at 3200 K for 4.5 ps, cooled it to 1400 K in 9 ps and then to 100 K, and relaxed it. r²SCAN at 500 eV (PAW, Γ point, dipole correction) then relaxed it for up to 12 steps, towards 0.12 eV/Å. Atoms tagged 0 stayed where the potentials put them, and those tagged 2 moved as one body. The undoped stacks' and crystalline oxides' values were calculated beforehand in the DFT code, with the same PAW files. A threshold shift is the vacuum step of a blank, which is the same stack with a layer of HfO₂, less this stack's. In trials with P alone, no chain of bonds joined the silica to the hafnia in 3 of 16 cells. The shift of such a cell is that of two separate faces with the oxide between them, and not of a bonded gate stack.", "check_against_measurements": "This method missed its check: for six elements, differences between mean shifts were 0.32 V off, where 0.25 was allowed and predicting no change gives 0.44. That supports a large change's direction, and not its size. The other quantities are unchecked. No measured shift was compared for P. No measured shift was compared for Zr.", "limits": "There is no silicon channel, gate metal or fixed charge, and the layer was put at the interface by hand. The potentials have no explicit long-range electrostatics. PET-MAD's energies favour large dipoles more than r²SCAN's do, so it probably exaggerates differences between layers. The slab's free faces can set its gap. The melt's height is fixed by an assumed volume for each oxide, which the added thickness mostly repeats.", "note": "This is one small glass. Its step scatters from glass to glass by 0.6 to 1.2 V, depending on the layer, so only the mean of many is a prediction. A state's shares are as the DFT code divides it among the atoms, and another division would give other shares.", "zero_of_the_shifts": "The blank only adds HfO₂ to HfO₂, which should shift nothing, yet its vacuum step lies 0.26 ± 0.05 V from that of the stack with no layer, for an unknown cause. So the zero of these shifts is unsure by about that much, and those from the blank were mostly more negative than the measured ones. This layer's mean shift is negative from the blank and positive from the stack with no layer, so the calculation doesn't show which way it moves a threshold.", "threshold_shift_of_all_cells_V": {"mean": -0.114, "standard_error": 0.075, "cells": 125, "mean_from_the_stack_with_no_layer": 0.138}, "r2SCAN": {"vacuum_step_hafnia_less_silica_eV": -1.412, "slab_gap_eV": 3.713, "highest_filled_state_shares": {"O": 0.95, "Si": 0.0, "Hf": 0.05, "Zr": 0.0, "P": 0.0}, "lowest_empty_state_shares": {"O": 0.39, "Si": 0.0, "Hf": 0.36, "Zr": 0.25, "P": 0.0}, "threshold_shift_V": -0.248, "largest_force_left_eV_per_angstrom": 0.543, "dopants": {"P": {"effective_coordination_number": 3.96, "oxygen_bond_angstrom": 1.539, "share_of_its_oxygens_on_Si": 0.12, "share_of_its_oxygens_on_Hf": 0.5}, "Zr": {"effective_coordination_number": 4.98, "oxygen_bond_angstrom": 2.067, "share_of_its_oxygens_on_Si": 0.15, "share_of_its_oxygens_on_Hf": 0.69}}, "Si_O_Si_bridges": 45, "oxygens_on_one_Si": 6, "O_O_bonds": 0}, "structure_from_the_learned_potentials": {"cell_angstrom": [10.5, 10.5, 30.0], "elements": "O O O O O O Si O O O O Si O Si O O O O O O Si Si O O O Si O O Si Si O O Si O O O Si Si O O O Si O Si O Si O O O O O Si Si Si O O Si Si O Si O Si O Si O O O Si O O O Si O Hf Hf O O Hf O Hf Hf O O Hf O O Hf O O O O O Hf Hf Hf O O O O O O Hf O Hf O O O Hf O Hf O Hf Hf Hf O O Hf O O O O O O Hf O O O O O O O O Hf O O O Hf Hf O O Hf Hf O O O O Zr O O Zr O O O O O P O O O O Zr O P Zr O O Zr O Zr", "tags": "0111001010010010101010111001010000101100101101000110011100100100110111011222112211222222211111112221222212221112211111212111122211211221212221111111111111111111111111111", "positions_angstrom": [[5.513, 0.102, 5.811], [9.803, 0.749, 10.215], [1.99, 4.88, 13.431], [6.201, 8.789, 12.336], [1.048, 9.253, 6.574], [4.401, 6.578, 8.699], [4.35, 3.51, 9.94], [0.268, 1.223, 5.77], [6.21, 0.717, 13.0], [9.171, 1.807, 7.756], [7.974, 6.078, 5.642], [4.904, 0.964, 13.974], [6.774, 4.021, 6.62], [9.333, 6.546, 8.383], [10.363, 0.611, 12.993], [2.059, 8.61, 8.888], [8.467, 9.929, 11.882], [5.366, 3.629, 8.702], [9.42, 6.509, 9.993], [2.837, 3.448, 9.261], [4.843, 7.835, 9.621], [8.251, 4.642, 6.42], [5.628, 6.97, 10.724], [8.205, 7.096, 12.23], [7.585, 4.866, 18.539], [6.03, 10.327, 8.825], [4.247, 4.987, 6.657], [6.41, 0.106, 10.369], [10.263, 1.562, 8.908], [2.232, 9.33, 10.32], [8.074, 7.434, 7.829], [4.642, 2.486, 6.403], [9.298, 1.867, 6.136], [9.106, 3.44, 5.698], [2.613, 0.371, 10.507], [2.879, 0.58, 6.31], [6.848, 10.193, 11.895], [1.765, 5.806, 12.149], [4.71, 0.629, 8.284], [7.489, 8.835, 5.715], [3.593, 0.954, 12.978], [4.408, 0.924, 6.694], [0.35, 6.647, 12.285], [3.191, 1.483, 11.514], [7.22, 0.104, 7.771], [4.754, 6.089, 11.773], [5.75, 8.758, 8.588], [9.016, 5.047, 7.81], [2.831, 7.26, 6.754], [1.973, 2.576, 11.573], [0.758, 9.293, 11.152], [1.318, 0.357, 6.69], [1.547, 7.996, 7.481], [1.566, 3.484, 10.272], [4.605, 4.625, 11.101], [1.414, 4.996, 10.786], [7.268, 7.373, 6.395], [4.265, 6.544, 7.077], [7.35, 8.006, 14.499], [5.257, 3.793, 7.089], [1.049, 0.831, 8.227], [6.868, 7.5, 13.052], [5.643, 7.14, 6.435], [7.098, 10.354, 6.16], [4.49, 2.145, 10.803], [3.749, 8.667, 10.521], [0.276, 7.023, 7.763], [10.026, 10.375, 11.574], [5.719, 6.296, 13.088], [0.254, 3.006, 9.487], [8.124, 0.929, 5.498], [9.411, 6.292, 11.586], [9.381, 4.548, 20.829], [0.554, 1.81, 24.072], [0.554, 7.065, 24.07], [5.807, 2.963, 24.493], [0.214, 5.247, 16.213], [7.826, 5.886, 20.367], [9.308, 8.214, 24.494], [9.305, 9.65, 22.966], [1.164, 1.205, 17.32], [3.101, 4.772, 16.057], [2.299, 8.212, 24.496], [7.554, 7.066, 24.075], [7.554, 0.56, 22.485], [4.053, 0.56, 22.483], [2.304, 4.399, 22.973], [5.805, 8.214, 24.502], [9.305, 5.772, 24.443], [1.614, 4.875, 18.574], [8.027, 9.928, 18.108], [7.582, 1.592, 19.518], [7.958, 8.943, 16.092], [6.156, 6.664, 17.718], [3.871, 0.338, 20.292], [6.727, 7.33, 19.502], [7.558, 3.287, 22.678], [4.054, 5.812, 22.488], [0.557, 5.803, 22.49], [4.603, 10.33, 15.131], [0.556, 3.277, 22.681], [4.054, 7.062, 24.074], [5.801, 0.522, 24.44], [2.303, 9.647, 22.965], [6.333, 2.441, 17.362], [0.554, 8.527, 22.672], [2.307, 5.77, 24.444], [5.806, 4.403, 22.969], [10.085, 8.665, 15.759], [2.306, 6.186, 17.239], [2.754, 2.455, 17.54], [5.804, 9.651, 22.97], [9.308, 4.401, 22.972], [3.063, 3.437, 19.27], [5.691, 9.924, 20.744], [6.243, 4.56, 20.802], [0.675, 5.482, 20.373], [4.686, 2.191, 19.926], [2.302, 2.959, 24.501], [10.265, 2.018, 18.723], [4.055, 3.285, 22.684], [9.661, 7.037, 20.054], [2.109, 9.784, 20.853], [0.594, 8.493, 19.844], [4.95, 2.409, 14.746], [9.303, 0.52, 24.438], [4.055, 8.534, 22.685], [0.554, 0.553, 22.486], [1.079, 2.117, 15.396], [2.248, 1.735, 20.146], [7.553, 5.813, 22.49], [9.484, 9.867, 20.752], [8.25, 1.444, 17.397], [9.305, 2.962, 24.498], [5.802, 5.772, 24.443], [0.787, 10.255, 18.808], [7.555, 1.816, 24.068], [0.447, 1.003, 20.347], [7.554, 8.534, 22.684], [2.303, 0.518, 24.437], [4.053, 1.812, 24.069], [6.294, 3.255, 19.312], [4.023, 7.178, 17.504], [4.702, 4.378, 18.399], [2.221, 4.303, 20.908], [6.046, 8.559, 16.869], [8.6, 5.074, 16.372], [6.268, 5.114, 16.242], [10.241, 3.542, 13.811], [9.611, 1.564, 14.587], [1.828, 9.829, 16.434], [1.84, 7.087, 20.154], [0.905, 7.845, 17.767], [1.93, 7.547, 15.63], [3.197, 6.581, 12.013], [0.967, 8.528, 16.332], [8.365, 5.109, 14.318], [8.781, 3.061, 16.256], [9.943, 0.708, 16.459], [8.085, 2.723, 13.371], [4.154, 9.237, 16.724], [8.083, 6.981, 16.976], [8.84, 4.03, 13.332], [4.981, 3.609, 16.329], [3.966, 10.205, 18.381], [9.021, 4.684, 11.933], [1.385, 4.066, 15.077], [7.801, 0.43, 15.566], [7.54, 10.157, 20.024]]}, "structure_after_r2SCAN": {"cell_angstrom": [10.5, 10.5, 30.0], "elements": "O O O O O O Si O O O O Si O Si O O O O O O Si Si O O O Si O O Si Si O O Si O O O Si Si O O O Si O Si O Si O O O O O Si Si Si O O Si Si O Si O Si O Si O O O Si O O O Si O Hf Hf O O Hf O Hf Hf O O Hf O O Hf O O O O O Hf Hf Hf O O O O O O Hf O Hf O O O Hf O Hf O Hf Hf Hf O O Hf O O O O O O Hf O O O O O O O O Hf O O O Hf Hf O O Hf Hf O O O O Zr O O Zr O O O O O P O O O O Zr O P Zr O O Zr O Zr", "tags": "0111001010010010101010111001010000101100101101000110011100100100110111011222112211222222211111112221222212221112211111212111122211211221212221111111111111111111111111111", "positions_angstrom": [[5.513, 0.102, 5.811], [9.836, 0.677, 10.181], [2.201, 4.935, 13.386], [6.334, 8.722, 12.363], [1.048, 9.253, 6.574], [4.401, 6.578, 8.699], [4.351, 3.494, 9.931], [0.268, 1.223, 5.77], [6.356, 0.682, 12.897], [9.171, 1.807, 7.756], [7.974, 6.078, 5.642], [5.042, 0.843, 13.843], [6.774, 4.021, 6.62], [9.333, 6.546, 8.383], [10.608, 0.466, 12.888], [2.059, 8.61, 8.888], [8.59, 9.803, 11.849], [5.366, 3.629, 8.702], [9.498, 6.46, 9.972], [2.837, 3.448, 9.261], [4.865, 7.832, 9.611], [8.251, 4.642, 6.42], [5.652, 6.958, 10.706], [8.187, 6.847, 12.104], [8.249, 4.408, 18.369], [6.03, 10.327, 8.825], [4.247, 4.987, 6.657], [6.49, 0.042, 10.355], [10.263, 1.562, 8.908], [2.278, 9.312, 10.302], [8.074, 7.434, 7.829], [4.642, 2.486, 6.403], [9.298, 1.867, 6.136], [9.106, 3.44, 5.698], [2.579, 0.372, 10.485], [2.879, 0.58, 6.31], [6.982, 10.106, 11.855], [1.823, 5.823, 12.12], [4.71, 0.629, 8.284], [7.489, 8.835, 5.715], [3.692, 0.827, 12.9], [4.408, 0.924, 6.694], [0.379, 6.6, 12.298], [3.232, 1.444, 11.485], [7.22, 0.104, 7.771], [4.755, 6.075, 11.736], [5.75, 8.758, 8.588], [9.016, 5.047, 7.81], [2.831, 7.26, 6.754], [2.043, 2.567, 11.589], [0.818, 9.174, 11.097], [1.318, 0.357, 6.69], [1.547, 7.996, 7.481], [1.585, 3.462, 10.292], [4.596, 4.604, 11.095], [1.438, 4.98, 10.788], [7.268, 7.373, 6.395], [4.265, 6.544, 7.077], [7.585, 7.7, 14.399], [5.257, 3.793, 7.089], [1.049, 0.831, 8.227], [6.938, 7.354, 12.983], [5.643, 7.14, 6.435], [7.098, 10.354, 6.16], [4.519, 2.114, 10.763], [3.806, 8.711, 10.498], [0.276, 7.023, 7.763], [10.124, 10.27, 11.502], [5.698, 6.252, 13.065], [0.256, 2.982, 9.534], [8.124, 0.929, 5.498], [9.491, 6.152, 11.546], [10.061, 4.12, 20.631], [1.299, 1.355, 23.872], [1.3, 6.61, 23.87], [6.552, 2.508, 24.294], [0.434, 5.022, 16.189], [8.472, 5.477, 20.167], [10.053, 7.76, 24.295], [10.05, 9.195, 22.766], [1.686, 1.003, 17.135], [3.41, 4.601, 16.042], [3.045, 7.758, 24.296], [8.299, 6.611, 23.875], [8.299, 0.106, 22.286], [4.799, 0.106, 22.284], [3.05, 3.944, 22.773], [6.55, 7.759, 24.303], [10.05, 5.317, 24.244], [2.138, 4.388, 18.385], [8.44, 9.579, 17.906], [8.266, 1.36, 19.196], [8.401, 8.535, 15.936], [6.488, 6.425, 17.589], [4.605, -0.129, 20.104], [7.222, 6.799, 19.383], [8.303, 2.832, 22.479], [4.8, 5.357, 22.288], [1.303, 5.349, 22.291], [4.877, 10.156, 14.958], [1.301, 2.823, 22.481], [4.799, 6.608, 23.875], [6.547, 0.068, 24.24], [3.049, 9.193, 22.765], [6.607, 2.098, 17.138], [1.3, 8.073, 22.472], [3.052, 5.316, 24.245], [6.551, 3.948, 22.769], [10.524, 8.444, 15.493], [2.685, 6.034, 17.387], [3.472, 2.074, 17.292], [6.549, 9.196, 22.771], [10.053, 3.946, 22.772], [3.57, 2.936, 19.13], [6.462, 9.528, 20.544], [6.945, 4.116, 20.648], [1.288, 5.038, 20.148], [5.358, 1.714, 19.687], [3.048, 2.505, 24.302], [11.566, 2.059, 18.804], [4.8, 2.831, 22.484], [10.335, 6.67, 19.972], [2.849, 9.222, 20.625], [1.247, 8.186, 19.632], [5.077, 2.276, 14.614], [10.049, 0.065, 24.239], [4.801, 8.079, 22.486], [1.299, 0.099, 22.287], [1.484, 2.035, 15.298], [3.081, 1.271, 20.316], [8.299, 5.358, 22.291], [10.189, 9.521, 20.56], [8.358, 1.042, 16.995], [10.05, 2.507, 24.298], [6.548, 5.317, 24.243], [1.4, 10.027, 18.67], [8.3, 1.362, 23.868], [1.228, 0.708, 20.248], [8.299, 8.08, 22.484], [3.048, 0.063, 24.237], [4.799, 1.358, 23.869], [6.828, 2.935, 19.078], [4.453, 6.926, 17.404], [5.145, 4.03, 18.393], [2.896, 3.976, 20.723], [6.433, 8.288, 16.694], [8.883, 4.732, 16.329], [6.563, 4.845, 16.265], [10.563, 3.432, 13.748], [10.065, 1.444, 14.515], [2.224, 9.598, 16.202], [2.458, 6.64, 19.469], [1.207, 7.673, 17.569], [2.378, 7.267, 15.551], [3.217, 6.641, 11.899], [1.384, 8.29, 16.12], [8.579, 4.845, 14.241], [9.028, 2.707, 16.042], [10.334, 0.619, 16.492], [8.489, 2.466, 13.249], [4.55, 8.937, 16.485], [8.457, 6.68, 16.855], [9.133, 3.827, 13.256], [5.161, 3.349, 16.261], [4.454, 9.846, 18.176], [9.258, 4.511, 11.859], [1.705, 4.039, 15.026], [8.211, 0.003, 15.303], [8.266, 9.977, 19.854]]}, "run_times": ["melt and quench of 2 cells with the learned potential PET-MAD, 64 runs (169 atoms): 2,249 to 5,240 s each on 4 vCPUs (AMD EPYC, Intel Xeon).", "r²SCAN relaxation, 126 runs (169 atoms): 118 to 813 s each on 16 vCPUs (AMD EPYC, Intel Xeon).", "HSE06 single point, 3 runs (169 atoms): 500 to 731 s each on 16 vCPUs (AMD EPYC)."]}